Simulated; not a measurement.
{"formula": "La4Bi2N2Se", "space_group": "C2/m", "property": "relaxed structure and formation energy", "method": {"name": "r²SCAN+rVV10", "program": "dft"}, "notes": ["A learned potential took the relaxation's first steps, and DFT finished it. No distortion of lower symmetry was looked for, except any that an order of spins or orbitals brings, so the crystal may be unstable against one.", "The values with spin–orbit coupling rest on a further run, with no atom moved. All the others leave it out.", "The hull is built from a list of measured and predicted phases of these elements, in the same method. Most of those were relaxed by a learned potential and then loosely by DFT, which in a few left the potential's cell as it was.", "Without spin–orbit coupling, which lowers free atoms of Tl, Pb, Bi and Po, the cohesive energy is too high.", "The states at the Fermi level are averaged over about 0.1 eV.", "A label such as La1 counts that element's sites, in the structure's order.", "The formation energy is relative to double hcp La, rhombohedral Bi, N₂ molecules and trigonal Se.", "Our list of phases has no other structure of this formula, so none was compared."], "structure": {"cell": {"a": 15.919, "b": 4.311, "c": 8.627, "beta": 116.19}, "sites": [["La", "4i", 0.2207, 0, 0.139], ["La", "4i", 0.4741, 0, 0.2221], ["Bi", "4i", 0.1064, 0, 0.5477], ["N", "4i", 0.3247, 0, 0.0166], ["Se", "2a", 0, 0, 0]], "relaxed_in": "r²SCAN+rVV10", "before_relaxation": {"source": "a calculated one from the Alexandria database", "space_group": "C2/m", "cell": {"a": 16.24, "b": 4.316, "c": 8.796, "beta": 117.2}, "sites": [["La", "4i", 0.2214, 0, 0.1349], ["La", "4i", 0.4731, 0, 0.2205], ["Bi", "4i", 0.1049, 0, 0.5504], ["N", "4i", 0.3238, 0, 0.0176], ["Se", "2a", 0, 0, 0]]}}, "values": {"formation_energy_eV_per_atom": -1.57, "energy_above_hull_meV_per_atom": 51, "cohesive_energy_eV_per_atom": 5.38, "band_gap_eV": 0.0, "states_at_fermi_level_per_eV_per_atom": 0.23, "unenhanced_sommerfeld_coefficient_mJ_per_K2_per_mol_of_atoms": 0.54, "density_g_per_cm3": 6.75, "volume_Å3_per_atom": 29.52, "magnetic_order": "none", "formation_energy_with_spin_orbit_eV_per_atom": -1.575, "band_gap_with_spin_orbit_eV": 0.0, "states_at_fermi_level_with_spin_orbit_per_eV_per_atom": 0.24, "dimensions_of_bonding": 3, "is_polar": false, "nearest_neighbours_Å": {"La–N": 2.25, "La–Se": 3.03, "Bi–Bi": 3.11}, "neighbours": {"La1": "3 N (1 at 2.32 and 2 at 2.47 Å), 1 Se at 3.17 Å, 2 Bi at 3.60 Å and 5 La (2 at 3.64, 1 at 3.77 and 2 at 3.93 Å)", "La2": "1 N at 2.25 Å, 2 Se at 3.03 Å, 4 Bi (2 at 3.43 and 2 at 3.53 Å) and 3 La (1 at 3.77 and 2 at 3.93 Å)", "Bi": "1 Bi at 3.11 Å and 6 La (2 at 3.43, 2 at 3.53 and 2 at 3.60 Å)", "N": "4 La (1 at 2.25, 1 at 2.32 and 2 at 2.47 Å)", "Se": "6 La (4 at 3.03 and 2 at 3.17 Å) [SeLa₆ octahedron, angles 79 to 101°]"}, "lowest_mixture_of_other_formulas": [{"formula": "La2BiN", "space_group": "P4/nmm", "share_of_atoms": 0.593, "formation_energy_eV_per_atom": -1.521, "structure_is_from": "the Materials Project"}, {"formula": "La4N2Se3", "space_group": "C2/c", "share_of_atoms": 0.333, "formation_energy_eV_per_atom": -2.159, "structure_is_from": "the Materials Project"}, {"formula": "Bi", "share_of_atoms": 0.074}], "energy_above_that_mixture_meV_per_atom": 51}, "notes_on_the_results": {"notes": ["Through its 3 N and 1 Se, La1 shares edges with 4 La, and corners with 6 La (La–N/Se–La 101 to 180°). Through its 1 N and 2 Se, La2 shares edges with 3 La, and corners with 7 La (La–N/Se–La 91 to 180°). That count leaves out Bi.", "No lower state came from starting with parallel spins.", "Its electrons could fill whole bands, but these overlap the next by at least 0.71 eV."], "on_the_method": {"known_error": "On compounds with a large volume per atom in our tests, it missed measured formation enthalpies by 0.06 eV per atom and volumes by 1.7% on average. Its competing phases and elements may have used any of our builds. Put on one zero, their energies agreed within 0.13 meV per atom in nine of ten, but about one magnetic run in fifty ended in another state."}}, "run_times": {"relaxation_and_ground_state": ["The learned potential PET-MAD, first guess at the structure, which DFT may not use (9 atoms): 15 s on 4 vCPUs (AMD EPYC).", "r²SCAN+rVV10 single point, 2 runs (9 atoms): 17 s (135 k-points, light settings) and 21 s (48 k-points, spin-polarised) on 4 vCPUs (AMD EPYC).", "r²SCAN+rVV10 single point, 3 runs (9 atoms): from 8 s to 11 s (both of those: 135 k-points, spin-polarised, light settings) on 16 vCPUs (AMD EPYC), summing to 29 s.", "r²SCAN+rVV10 relaxation (9 atoms, 144 k-points, 6 steps): 18 s on 16 vCPUs (AMD EPYC).", "r²SCAN+rVV10 single point with band energies (9 atoms, 200 k-points, bands at 239 k-points): 19 s on 16 vCPUs (AMD EPYC).", "r²SCAN+rVV10 single point with density of states (9 atoms, 80 k-points, 640-point k-mesh for the density of states): 17 s on 16 vCPUs (AMD EPYC).", "r²SCAN+rVV10+SOC single point with density of states (9 atoms, 80 k-points, 640-point k-mesh for the density of states): 54 s on 16 vCPUs (AMD EPYC).", "Together these used 40 vCPU-minutes."]}}